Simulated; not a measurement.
{"material": "amorphous In₅₇Ga₂₄Sn₁₉ oxide", "family": "amorphous oxide semiconductors", "design": {"base": "In", "second": "Sn", "second_percent": 19, "third": "Ga", "third_percent": 24, "fourth": null, "fourth_percent": 0}, "nominal_atomic_percent": {"Ga": 9.25, "In": 21.97, "O": 61.46, "Sn": 7.32}, "method": "One cell of this glass, which learned potentials quenched from the melt and DFT then relaxed. One cell's values scatter about the glass's. Springs kept the hot anions from pairing. So fast a quench leaves more disorder than a real glass has, and the composition may really crystallise or unmix. VASP then calculated the cells in r²SCAN+rVV10 at one k-point, without spin. A cell counts as relaxed if no force is over 0.15 eV/Å. A learned potential proposes how the ions follow a strain or a field, and directions in which it slides are pinned. That can leave one cell's modulus a fifth too high. The moduli are Voigt's averages, an upper bound. Neighbours are counted within 1.32 times the cation's usual distance to its three nearest anions, and their means are over the cations. The mean bond length averages each kind of bond's median. The formation energy is from the elements' crystals and molecules, whose runs had their own cutoff and k-meshes, with no correction. The electrons' responses are plain r²SCAN's. The spectrum is of independent electrons on a finer mesh, with the empty bands raised by HSE06's shift. Tauc's line is fitted where α is 30,000 to 200,000 per cm, and no gap is given where it ends well below the cells' lowest transitions. The index is at 633 nm, from ε∞ in a finite field, with that spectrum's dispersion.", "check_against_measurements": {"summary": "Against measurements on dense films and bulk glasses of oxides and oxynitrides, this method's mean error, and its root-mean-square error in a change, were: density 1% low and 5% (45 cases); Young's modulus 18% low and 21% (29 cases); index 1% high and 3% (34 cases); dielectric constant κ 3% low and 37% (76 cases); Tauc gap 13% low and 23% (31 cases, and 1 with no value). Over amorphous materials of all sorts, they were 1% high and 2% for 50 bond lengths, and 1% high and 13% for 53 coordination numbers. No formation energy or thermal conductivity was compared.", "properties": {"density": {"bar": "met", "least_change_taken_as_resolved": "12%"}, "Young's modulus": {"bar": "missed, with an error in a change of 21% (23% among films), against a bar of 11% and 64% for predicting no change", "least_change_taken_as_resolved": "26%"}, "refractive index": {"bar": "missed, with an error in a change of 4.1% among films, against a bar of 3.5% and 19% for predicting no change", "least_change_taken_as_resolved": "7%"}, "dielectric constant κ": {"bar": "missed, with an error in a change of 37% (45% among films), against a bar of 15% and 90% for predicting no change", "least_change_taken_as_resolved": "57%"}, "mean bond length": {"bar": "missed, with an error in a change of 2.7% among films, against a bar of 2% and 22% for predicting no change", "least_change_taken_as_resolved": "4%"}, "mean coordination number": {"bar": "missed, with an error in a change of 13% (15% among films), against a bar of 10% and 69% for predicting no change", "least_change_taken_as_resolved": "17%"}}}, "atoms_in_the_cell": {"Ga": 9, "In": 21, "O": 61, "Sn": 8}, "density_g_per_cm3": 6.421, "youngs_modulus_gpa": 120.532, "mean_coordination": 5.5, "mean_bond_length_angstrom": 2.088, "formation_energy_ev_per_atom": -1.826, "bulk_modulus_gpa": 113.744, "shear_modulus_gpa": 45.539, "failures": [], "structure_from_the_learned_potential": {"cubic_cell_side_angstrom": 10.886, "positions_angstrom": {"Ga": [[6.074, 3.019, 4.2], [0.14, 7.418, 0.23], [6.436, 7.604, 2.372], [1.731, 5.246, 2.141], [4.585, 5.958, 9.729], [8.692, 9.342, 8.986], [1.264, 0.862, 5.007], [2.585, 2.643, 0.41], [8.152, 1.437, 0.16]], "In": [[7.467, 1.249, 8.078], [7.445, 4.541, 7.234], [0.382, 5.299, 5.387], [10.491, 9.722, 6.554], [9.385, 5.727, 2.74], [2.911, 8.386, 1.219], [10.02, 6.459, 8.269], [5.105, 4.432, 1.629], [0.031, 2.441, 2.604], [0.387, 10.821, 0.275], [7.202, 10.396, 4.574], [5.357, 8.986, 10.184], [2.628, 7.601, 7.496], [4.75, 0.999, 6.354], [9.967, 4.053, 10.624], [1.908, 4.468, 8.21], [5.843, 8.271, 7.346], [5.314, 6.466, 4.793], [3.648, 9.323, 4.334], [2.4, 10.746, 8.046], [3.001, 3.64, 4.588]], "O": [[7.592, 6.541, 3.708], [4.06, 7.339, 10.805], [9.853, 7.88, 1.761], [2.958, 3.247, 9.579], [6.595, 0.197, 6.513], [5.088, 10.818, 3.702], [8.753, 5.386, 0.821], [4.754, 7.742, 3.155], [5.324, 4.371, 10.365], [5.742, 2.602, 2.405], [0.864, 9.896, 4.918], [3.495, 5.84, 8.282], [4.466, 9.92, 0.92], [1.467, 6.879, 1.5], [7.443, 1.548, 4.2], [9.302, 10.835, 7.925], [7.359, 3.943, 5.158], [9.31, 2.478, 1.153], [9.137, 10.478, 10.59], [6.668, 8.534, 5.471], [3.936, 7.782, 5.828], [10.419, 6.994, 4.24], [0.987, 0.755, 9.366], [6.49, 6.299, 6.53], [4.205, 1.735, 0.429], [10.332, 1.388, 4.357], [9.125, 8.198, 7.322], [1.225, 1.669, 1.061], [1.98, 5.332, 3.954], [6.868, 9.531, 8.796], [7.379, 9.108, 2.947], [6.527, 1.362, 10.009], [0.176, 4.395, 1.69], [3.07, 10.816, 5.821], [8.992, 2.566, 6.964], [7.093, 8.315, 0.571], [6.108, 6.946, 9.217], [4.094, 8.996, 8.369], [6.256, 6.092, 1.273], [9.235, 5.694, 6.355], [8.387, 5.21, 9.059], [9.23, 7.789, 9.929], [0.271, 5.952, 9.986], [2.088, 9.136, 2.936], [7.267, 0.355, 1.429], [0.16, 3.578, 8.852], [4.901, 4.702, 3.784], [9.214, 9.256, 4.824], [10.266, 10.407, 2.178], [3.026, 4.111, 1.495], [1.197, 8.96, 10.869], [1.947, 2.033, 3.77], [8.946, 2.157, 9.49], [1.208, 9.068, 7.777], [0.976, 6.268, 7.189], [9.995, 4.092, 4.056], [0.764, 0.913, 6.801], [4.653, 2.682, 5.309], [6.126, 2.977, 7.857], [1.688, 3.782, 6.245], [4.094, 1.049, 8.321]], "Sn": [[5.302, 0.672, 1.81], [10.5, 1.754, 8.237], [8.408, 7.391, 5.43], [8.523, 9.56, 1.415], [4.926, 2.527, 9.485], [7.591, 6.473, 10.528], [0.048, 8.866, 3.397], [8.913, 2.639, 4.98]]}}, "structure_relaxed_by_dft": {"cubic_cell_side_angstrom": 10.869, "positions_angstrom": {"Ga": [[6.067, 3.033, 4.192], [0.132, 7.405, 0.22], [6.418, 7.586, 2.357], [1.729, 5.243, 2.143], [4.597, 5.94, 9.7], [8.683, 9.328, 8.981], [1.279, 0.842, 5.001], [2.566, 2.653, 0.407], [8.137, 1.431, 0.165]], "In": [[7.444, 1.218, 8.069], [7.441, 4.524, 7.231], [0.379, 5.289, 5.381], [10.456, 9.703, 6.539], [9.367, 5.716, 2.741], [2.917, 8.36, 1.232], [10.016, 6.446, 8.257], [5.108, 4.427, 1.62], [0.02, 2.418, 2.604], [0.394, 10.793, 0.277], [7.188, 10.372, 4.571], [5.345, 8.978, 10.172], [2.627, 7.596, 7.486], [4.739, 0.994, 6.33], [9.958, 4.034, 10.608], [1.908, 4.474, 8.19], [5.847, 8.292, 7.332], [5.293, 6.466, 4.79], [3.637, 9.313, 4.321], [2.386, 10.72, 8.041], [2.991, 3.634, 4.579]], "O": [[7.575, 6.518, 3.697], [4.067, 7.308, 10.804], [9.822, 7.887, 1.758], [2.956, 3.266, 9.56], [6.564, 0.144, 6.516], [5.069, 10.812, 3.702], [8.803, 5.426, 0.804], [4.719, 7.724, 3.125], [5.347, 4.352, 10.334], [5.759, 2.603, 2.39], [0.86, 9.848, 4.915], [3.512, 5.832, 8.243], [4.464, 9.901, 0.933], [1.435, 6.894, 1.538], [7.414, 1.543, 4.228], [9.285, 10.819, 7.914], [7.359, 3.956, 5.15], [9.26, 2.496, 1.18], [9.124, 10.463, 10.58], [6.617, 8.507, 5.431], [3.921, 7.776, 5.816], [10.411, 6.974, 4.225], [0.98, 0.757, 9.356], [6.512, 6.297, 6.513], [4.188, 1.734, 0.433], [10.308, 1.366, 4.363], [9.083, 8.176, 7.32], [1.203, 1.671, 1.05], [1.979, 5.332, 3.961], [6.857, 9.544, 8.795], [7.353, 9.091, 2.948], [6.504, 1.349, 9.999], [0.194, 4.363, 1.672], [3.052, 10.796, 5.804], [8.969, 2.555, 6.956], [7.09, 8.312, 0.556], [6.115, 6.952, 9.186], [4.082, 8.998, 8.358], [6.291, 6.06, 1.264], [9.237, 5.673, 6.348], [8.377, 5.202, 9.046], [9.245, 7.777, 9.918], [0.307, 5.933, 9.961], [2.083, 9.165, 2.915], [7.249, 0.353, 1.442], [0.16, 3.581, 8.825], [4.893, 4.705, 3.772], [9.182, 9.225, 4.82], [10.253, 10.407, 2.187], [3.036, 4.119, 1.494], [1.213, 8.941, 10.837], [1.942, 2.024, 3.755], [8.933, 2.163, 9.483], [1.185, 9.044, 7.764], [0.985, 6.262, 7.175], [9.98, 4.078, 4.041], [0.758, 0.902, 6.793], [4.639, 2.68, 5.297], [6.117, 2.956, 7.833], [1.675, 3.76, 6.233], [4.065, 1.064, 8.295]], "Sn": [[5.288, 0.677, 1.813], [10.484, 1.756, 8.223], [8.372, 7.358, 5.429], [8.505, 9.558, 1.43], [4.911, 2.514, 9.464], [7.593, 6.47, 10.505], [0.055, 8.841, 3.378], [8.9, 2.633, 4.975]]}}, "run_times": ["melt and quench on the learned potential PET-MAD-S 1.6 (with VASP's single points, to correct its pressure), 6 runs (96 to 101 atoms): 2,616 to 5,169 s each on 16 vCPUs (AMD EPYC).", "r²SCAN+rVV10 relaxation in VASP, 6 runs (96 to 101 atoms): 1,861 to 7,251 s each on 16 vCPUs (AMD EPYC, Intel Xeon).", "r²SCAN response to a field in VASP, 4 runs (96 to 101 atoms): 2,632 to 4,073 s each on 16 vCPUs (AMD EPYC).", "r²SCAN+rVV10 force constants in VASP, 4 runs (96 to 101 atoms): 1,242 to 2,019 s each on 16 vCPUs (AMD EPYC, Intel Xeon).", "r²SCAN+rVV10 elastic constants in VASP, 6 runs (96 to 101 atoms): 2,457 to 4,504 s each on 16 vCPUs (AMD EPYC).", "HSE06 levels in VASP, 4 runs (96 to 101 atoms): 314 to 577 s each on 16 vCPUs (AMD EPYC).", "r²SCAN optical spectrum in VASP, 4 runs (96 to 101 atoms): 1,420 to 2,063 s each on 16 vCPUs (AMD EPYC)."]}